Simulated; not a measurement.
{"formula": "VO2", "space_group": "Cc", "property": "band gap", "method": {"name": "HSE06, without phonons or spin–orbit coupling", "program": "dft", "known_error": "In our tests on seven magnetic oxides of Ti or V, HSE06's gap was 0.9 to 2.2 eV wider than the measured one."}, "notes": ["HSE06 can hold up moments and open a false gap in a compound that is really a metal, as many with one d electron or a mixed valence are.", "Coordinates of k are in the reciprocal axes of the conventional cell.", "The remaining notes are on the crystal's structure and ground state.", "r²SCAN+U can choose the wrong magnetic order, or give one to a crystal that really has none.", "A U can give moments to a compound with one d electron that really has none, as it does the metal SrVO₃, and VO₂, whose ions really pair."], "caution": "The crystal's structure or ground state is in some doubt; see the notes after the results.", "structure": {"cell": {"a": 5.531, "b": 8.154, "c": 9.052, "beta": 91.67}, "sites": [["V", "4a", 0, 0.0716, 0], ["V", "4a", 0.0132, 0.4318, 0.9934], ["V", "4a", 0.24, 0.2387, 0.2544], ["O", "4a", 0.0513, 0.2528, 0.8625], ["O", "4a", 0.1734, 0.0766, 0.37], ["O", "4a", 0.1848, 0.4174, 0.3799], ["O", "4a", 0.3185, 0.0775, 0.0889], ["O", "4a", 0.3222, 0.4198, 0.0937], ["O", "4a", 0.4518, 0.2496, 0.6291]], "relaxed_in": "r²SCAN+U (U = 1 eV on V)", "starting_structure": "a calculated one from the Alexandria database"}, "values": {"band_gap_eV": 2.11, "gap_type": "direct", "valence_top_at": "zone-boundary point k = (0.5, 0.5, −0.5)", "conduction_bottom_at": "zone-boundary point k = (0.5, 0.5, −0.5)", "least_direct_gap_eV": 2.11, "sizes_of_the_largest_moments_within_atomic_spheres_μB": {"V": 0.8}}, "measured": ["Measured on VO2 (phase not stated): band gap 0.67 eV (semiconducting state, below transition).", "Measured on VO2 (monoclinic, P21/c): optical gap 0.62 eV (semiconducting phase, just below the 340 K transition, optical measurements)."], "ground_state": {"method": "r²SCAN+U", "program": "dft", "energy_above_hull_meV_per_atom": 80, "band_gap_eV": 0.63, "magnetic_order": "ferromagnetic"}, "notes_on_the_results": {"notes": ["Both edges belong to the majority spin.", "The remaining notes are on the crystal's structure and ground state.", "The crystal lies 80 meV per atom above another structure of this formula, one from our own calculations in space group P2_1/c.", "Another structure of this formula, a measured one (COD 3000344) in space group P2_1/c, lies 71 meV per atom below the crystal."]}, "run_times": {"this_property": ["HSE06 single point with band energies (18 atoms, 45 k-points, bands at 9 k-points, spin-polarised): 77 s on 16 vCPUs (AMD EPYC)."]}}